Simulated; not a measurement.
{"material": "amorphous Ge₄₅Ga₁₆Se₃₉", "nominal_atomic_percent": {"Ga": 16.0, "Ge": 45.0, "Se": 39.0}, "how_its_cells_were_made": "A learned potential (a NEP) cooled 6 melts of about 100 atoms (starting temperature 1200 K) at 0.7 K/ps, under 0.3 GPa, and another, PET-MAD, annealed them. VASP, in r²SCAN+rVV10 without spin, then relaxed each glass's atoms and volume at 0 K. The melts were cooled under a load, which was chosen to bring six trial glasses near their measured densities. So fast a quench leaves more disorder than a real glass has, and the composition may really crystallise or unmix.", "cell": "Number 2 of 6. One cell's values scatter about the glass's.", "atoms_in_the_cell": {"Ga": 16, "Ge": 45, "Se": 39}, "structure": {"method": "A learned potential's quench, last relaxed in r²SCAN+rVV10 by our DFT code.", "cubic_cell_side_angstrom": 13.543, "positions_angstrom": {"Ga": [[12.32, 0.22, 7.27], [2.39, 5.19, 1.35], [4.93, 1.37, 0.34], [2.86, 8.72, 3.41], [8.16, 7.66, 2.12], [6.15, 3.48, 6.93], [7.78, 2.98, 10.34], [3.91, 11.31, 0.93], [1.26, 9.83, 12.13], [4.35, 2.75, 3.83], [9.45, 7.79, 12.27], [6.49, 6.52, 9.52], [8.8, 13.28, 10.69], [12.88, 4.03, 7.63], [10.32, 10.78, 2.84], [2.49, 13.39, 11.52]], "Ge": [[12.85, 13.5, 2.99], [0.9, 9.99, 9.66], [8.12, 10.04, 5.59], [10.29, 13.31, 8.74], [8.59, 0.36, 7.09], [12.13, 7.19, 3.06], [13.33, 7.21, 5.19], [6.95, 0.47, 3.55], [9.16, 10.13, 12.81], [2.57, 2.1, 9.22], [2.94, 5.59, 7.17], [2.62, 5.88, 9.66], [12.67, 9.7, 13.27], [9.04, 2.3, 0.51], [12.3, 11.62, 5.99], [5.1, 8.3, 4.21], [12.99, 6.15, 10.14], [11.23, 1.63, 4.0], [6.11, 5.51, 13.36], [2.97, 10.84, 8.59], [9.82, 6.99, 3.76], [1.03, 0.47, 8.18], [10.71, 10.95, 9.48], [8.5, 9.89, 9.47], [10.56, 3.59, 2.46], [11.57, 2.02, 10.6], [0.8, 5.21, 6.08], [9.19, 0.32, 4.73], [6.47, 12.74, 7.46], [6.32, 10.52, 3.8], [12.29, 9.53, 2.2], [0.17, 10.98, 3.81], [1.43, 3.7, 4.26], [0.77, 3.82, 9.66], [3.74, 3.31, 7.39], [4.6, 7.25, 6.39], [4.96, 0.48, 9.07], [4.74, 9.16, 7.99], [11.17, 11.28, 12.0], [2.79, 8.13, 13.22], [6.92, 10.33, 7.68], [11.78, 7.88, 7.0], [12.45, 10.1, 8.02], [9.94, 11.54, 5.1], [1.45, 2.89, 1.85]], "Se": [[6.58, 2.88, 4.55], [6.58, 3.19, 0.83], [3.46, 5.02, 3.58], [13.29, 3.28, 11.78], [8.68, 6.14, 0.27], [4.81, 9.13, 0.41], [1.33, 9.03, 5.35], [2.78, 11.16, 3.19], [8.28, 10.11, 1.55], [6.74, 0.93, 11.01], [11.59, 2.36, 6.38], [1.86, 11.91, 13.34], [8.74, 7.5, 9.92], [0.43, 13.03, 10.3], [5.81, 12.72, 0.59], [3.32, 1.28, 2.25], [2.77, 2.02, 5.55], [10.6, 0.11, 12.3], [11.86, 7.61, 12.38], [7.49, 11.09, 11.35], [3.45, 1.97, 12.15], [9.43, 7.92, 5.98], [6.18, 6.61, 2.92], [6.63, 6.03, 7.11], [11.24, 5.82, 8.22], [3.11, 5.76, 12.71], [10.94, 12.79, 1.7], [12.47, 5.09, 1.91], [13.34, 1.42, 1.06], [1.52, 7.53, 1.73], [9.48, 4.72, 4.32], [8.28, 2.81, 7.93], [1.03, 7.62, 8.8], [5.54, 12.61, 5.17], [9.68, 3.47, 11.75], [4.79, 8.08, 10.14], [6.03, 4.57, 10.8], [2.49, 12.43, 6.94], [4.22, 12.01, 10.38]]}}, "density": {"method": "The volume that VASP's r²SCAN+rVV10 gave after the learned potential's quench.", "known_error": "It was about 4% under the measured density in 32 chalcogenide glasses and films.", "g_per_cm3": 4.99}, "thermal_conductivity": {"method": "Calculated by the harmonic theory of Allen and Feldman, in r²SCAN+rVV10 without spin, by our plane-wave PAW DFT code. That relaxed the cell's atoms again at its volume, to 0.003 eV/Å, and found its force constants by perturbation theory, at 420 eV and Γ. They were interpolated to 4×4×4 wavevectors. The long-ranged forces of the Born charges are left out in this cell, where the filled and empty levels at that k-point, which may be a defect's, lie within 0.5 eV, and the levels there are smeared by 0.05 eV. A mode's diffusivity sums its couplings to the others by the heat flux, and we gave that sum's delta function a Gaussian's standard deviation of 0.49 meV, which is four spacings of the lower half of the modes. The modes have Bose–Einstein statistics, and the structure is frozen at every temperature. Anharmonicity, the long free paths of sound waves, any electrons' heat and a film's interfaces are left out.", "known_error": "It usually reads low, and it failed its check on changes. For about 35 chalcogenide glasses and films at room temperature, it gave a median of about 0.75 of the measured value, and 0.6 to 1.15 for eight in ten. Most bulk selenides read about 0.7, as did Ge₂Sb₂Te₅, the best-measured film, while one laboratory's films and two Te-rich glasses mostly read high. It followed the changes among bulk Ge–Ga–Se glasses, but among like tellurides it did worse than assuming none. Other temperatures are unchecked, and many such glasses soften or crystallise below 600 K.", "at_300_k_w_per_m_k": 0.251, "along_x_y_and_z_at_300_k_w_per_m_k": [0.243, 0.262, 0.25], "by_temperature_w_per_m_k": {"100 K": 0.217, "150 K": 0.236, "200 K": 0.245, "250 K": 0.249, "300 K": 0.251, "400 K": 0.254, "500 K": 0.255, "600 K": 0.256}}, "run_times": ["r²SCAN+rVV10 relaxation, perturbation theory and Allen–Feldman sums in our DFT code (100 atoms): 2,803 s on 16 vCPUs (AMD EPYC)."]}